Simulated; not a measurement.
{"formula": "AuP2", "space_group": "C2/c", "property": "electric field gradients and quadrupole couplings", "method": {"name": "r²SCAN", "program": "dft", "known_error": "These runs use's own PAW data, which differ from the ground state's."}, "notes": ["The gradients are for atoms at rest. Vzz is the tensor's principal value of largest size. A coupling is the size of eQVzz/h, for the isotope's tabulated quadrupole moment Q (Stone, IAEA, INDC(NDS)-0833, 2021).", "Spin–orbit coupling is left out, which can move the gradients at and beside Au. In our tests it moved some heavy elements' by next to nothing, and Bi's in Bi₂Se₃ by over half."], "caution": "Some of these results are doubtful; see the notes after them.", "values": {"sites": {"Au": {"Vzz_1e21_V_per_m2": 35.5, "asymmetry": 0.16, "Vzz_axis": "at 87° to its shortest bond (to P)", "isotope": "197Au", "quadrupole_coupling_size_MHz": 469, "highest_NQR_line_MHz": 235}, "P": {"Vzz_1e21_V_per_m2": -4.03, "asymmetry": 0.77}}}, "structure": {"cell": {"a": 7.344, "b": 6.103, "c": 6.154, "beta": 125.88}, "sites": [["Au", "4c", 0.25, 0.25, 0], ["P", "8f", 0.1803, 0.1305, 0.3337]], "relaxed_in": "r²SCAN", "starting_structure": "a calculated one, made by putting other elements into a structure from the Materials Project or the Crystallography Open Database and relaxing it with the learned potential PET-OMat"}, "ground_state": {"method": "r²SCAN", "program": "dft", "energy_above_hull_meV_per_atom": 56, "magnetic_order": "none"}, "notes_on_the_results": {"notes": ["By Löwdin's projections in the DFT code, Au's d orbitals hold 9.55 electrons, and dxy + dx²−y² − (dxz + dyz)/2 − dz² is −0.21, with z along the axis of Vzz. These counts move charge from anions to cations, so they compare only between sites with like neighbours, and to about 0.03 electron. A positive imbalance makes Vzz more positive, but uneven p orbitals, which aren't counted, often outweigh it.", "The gradient at Au is less sure than the known error says. Those of linear gold(I) were 11 to 38% too small, and those of square-planar gold(III) up to 1.9 mm/s off, most of all where the measured one is near zero.", "At P, a coarser mesh of k-points may change the gradient by up to a quarter, or by 0.04 × 10²¹ V/m² where it is small."]}, "run_times": {"this_property": ["r²SCAN single point with electric field gradients (6 atoms, 3,528 k-points): 1.8 min on 4 vCPUs (Intel Xeon).", "r²SCAN single point with electric field gradients on a coarser k-mesh as a check (6 atoms, 1,690 k-points): 54 s on 4 vCPUs (Intel Xeon).", "r²SCAN single point (6 atoms, 768 k-points): 35 s on 4 vCPUs (Intel Xeon).", "Together these used 13 vCPU-minutes."]}}